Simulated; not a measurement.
{"material": "amorphous Si₅₂C₄₀N₈ at 2.439 g/cm³", "family": "covalent amorphous films", "design": {"base": "Si", "second": "N", "second_percent": 8, "third": "C", "third_percent": 40, "fourth": null, "fourth_percent": 0, "packing": 93}, "nominal_atomic_percent": {"C": 40.0, "N": 8.0, "Si": 52.0}, "method": "One cell of this glass, which learned potentials quenched from the melt and DFT then relaxed. One cell's values scatter about the glass's. Springs hindered gas molecules from forming while it was hot, and where there is Si they also hinder any O from bonding to C or H. The density is an input. So fast a quench leaves far more dangling bonds than a real film has, and the composition may really crystallise or unmix. VASP then calculated the cells in r²SCAN+rVV10 at one k-point, without spin. A cell counts as relaxed if no force is over 0.15 eV/Å. A learned potential proposes how the ions follow a strain or a field, and directions in which it slides are pinned. That can leave one cell's modulus a fifth too high. The moduli are Voigt's averages, an upper bound. Neighbours are counted within 0.4 Å of the sum of their covalent radii but not across four-membered rings, and their means are over the atoms other than hydrogen. The mean bond length averages each kind of bond's median, and leaves out bonds to hydrogen. The formation energy is from the elements' crystals and molecules, whose runs had their own cutoff and k-meshes, with no correction. The electrons' responses are plain r²SCAN's. The spectrum is of independent electrons on a finer mesh, with the empty bands raised by HSE06's shift. The index is at 633 nm, from ε∞ in a finite field, with that spectrum's dispersion. A defect's absorption can pull a cell's index below √ε∞.", "check_against_measurements": {"summary": "Against measurements on deposited films, at their measured densities, this method's mean error, and its root-mean-square error in a change, were: Young's modulus 15% high and 31% (9 cases, and 4 with no value); index 31% high and 76% (10 cases, and 7 with no value); dielectric constant κ 4% low and 23% (13 cases, and 1 with no value). Over amorphous materials of all sorts, they were 1% high and 2% for 50 bond lengths, and 1% high and 13% for 53 coordination numbers. The index did no better than predicting no change. No formation energy or thermal conductivity was compared.", "properties": {"Young's modulus": {"bar": "missed, with an error in a change of 31%, against a bar of 22% and 143% for predicting no change", "least_change_taken_as_resolved": "37%"}, "dielectric constant κ": {"bar": "missed, with an error in a change of 23%, against a bar of 15% and 40% for predicting no change", "least_change_taken_as_resolved": "27%"}, "mean bond length": {"bar": "missed, with an error in a change of 2.7% among films, against a bar of 2% and 22% for predicting no change", "least_change_taken_as_resolved": "4%"}, "mean coordination number": {"bar": "missed, with an error in a change of 13% (15% among films), against a bar of 10% and 69% for predicting no change", "least_change_taken_as_resolved": "17%"}}, "failed": {"refractive index": "an error in a change of 76%, against a bar of 3.5% and 18% for predicting no change"}}, "atoms_in_the_cell": {"C": 40, "N": 8, "Si": 52}, "density_g_per_cm3": 2.439, "youngs_modulus_gpa": 197.67, "mean_coordination": 3.76, "mean_bond_length_angstrom": 1.944, "formation_energy_ev_per_atom": 0.127, "pressure_gpa": -11.839, "static_dielectric_constant": 12.203, "refractive_index": 2.735, "bulk_modulus_gpa": 90.856, "shear_modulus_gpa": 86.896, "electronic_dielectric_constant": 7.929, "hse06_gap_between_levels_at_gamma_ev": 1.101, "failures": [], "structure_from_the_learned_potential": {"cubic_cell_side_angstrom": 11.181, "positions_angstrom": {"C": [[1.223, 1.794, 8.555], [2.335, 4.739, 3.062], [6.721, 1.112, 2.864], [1.139, 9.828, 7.515], [9.645, 0.4, 1.189], [10.455, 3.348, 2.152], [7.353, 10.105, 0.14], [9.917, 3.752, 4.864], [6.906, 2.581, 5.756], [6.761, 1.15, 8.92], [3.65, 0.09, 8.921], [2.467, 4.675, 8.786], [10.426, 2.729, 10.298], [4.466, 4.701, 4.962], [2.379, 6.645, 0.232], [9.866, 11.069, 9.236], [0.465, 7.234, 8.948], [2.102, 3.31, 0.393], [3.646, 0.936, 1.252], [9.432, 2.104, 7.229], [4.131, 9.431, 10.882], [10.256, 8.59, 10.876], [1.231, 1.787, 3.315], [3.471, 7.896, 8.675], [9.175, 8.947, 2.631], [1.233, 0.266, 0.083], [9.461, 0.789, 4.236], [4.889, 2.959, 10.098], [8.636, 6.019, 9.672], [1.577, 6.741, 6.62], [8.321, 5.334, 6.56], [5.043, 3.286, 1.916], [5.886, 8.804, 7.904], [7.663, 4.374, 3.209], [7.71, 10.848, 6.05], [4.261, 2.817, 7.449], [5.649, 7.226, 0.012], [9.172, 8.451, 7.488], [7.694, 2.407, 0.552], [4.047, 2.132, 4.265]], "N": [[7.418, 3.604, 8.717], [0.151, 5.389, 10.823], [2.131, 0.573, 6.05], [2.499, 6.248, 5.758], [5.631, 5.635, 8.337], [10.798, 4.573, 8.06], [1.59, 9.304, 4.441], [1.892, 3.349, 5.877]], "Si": [[9.862, 3.93, 6.714], [9.573, 10.683, 2.842], [4.853, 1.543, 8.746], [4.837, 1.461, 2.674], [0.951, 5.701, 8.0], [7.524, 6.656, 0.117], [2.774, 6.638, 2.133], [3.931, 2.73, 0.516], [7.929, 4.047, 5.076], [1.243, 3.418, 2.16], [7.278, 6.09, 2.507], [7.59, 2.238, 7.567], [6.863, 3.009, 2.139], [2.512, 4.709, 4.982], [1.093, 2.069, 10.477], [3.81, 7.595, 10.541], [4.991, 7.221, 7.758], [1.743, 8.09, 7.926], [4.482, 9.516, 8.873], [4.269, 6.468, 5.573], [1.509, 10.203, 5.761], [9.03, 7.076, 6.105], [2.079, 0.303, 7.883], [9.418, 0.397, 6.116], [1.881, 0.439, 1.935], [10.524, 2.267, 3.758], [4.091, 3.901, 3.33], [5.754, 9.064, 0.469], [10.412, 1.653, 8.737], [7.461, 9.582, 7.393], [5.015, 3.001, 5.708], [1.868, 9.119, 2.827], [8.952, 7.375, 3.623], [2.3, 3.127, 7.645], [4.436, 4.288, 8.705], [8.691, 8.677, 0.794], [9.601, 4.703, 3.211], [10.638, 10.566, 10.918], [0.545, 7.15, 10.775], [9.617, 2.331, 0.748], [10.175, 4.616, 9.781], [2.324, 1.872, 4.875], [1.864, 4.924, 10.653], [6.791, 2.658, 10.074], [7.421, 5.271, 8.303], [3.169, 11.007, 10.886], [10.373, 10.021, 7.634], [9.767, 7.634, 9.15], [7.807, 10.793, 9.388], [7.436, 0.909, 4.681], [5.232, 7.238, 1.979], [7.664, 0.515, 1.185]]}}, "structure_relaxed_by_dft": {"cubic_cell_side_angstrom": 11.181, "positions_angstrom": {"C": [[1.206, 1.793, 8.553], [2.345, 4.775, 3.066], [6.737, 1.111, 2.86], [1.13, 9.827, 7.512], [9.644, 0.407, 1.197], [10.449, 3.367, 2.151], [7.363, 10.105, 0.132], [9.915, 3.749, 4.872], [6.901, 2.56, 5.751], [6.752, 1.14, 8.923], [3.635, 0.079, 8.932], [2.467, 4.659, 8.795], [10.413, 2.737, 10.298], [4.498, 4.688, 4.957], [2.374, 6.632, 0.223], [9.851, 11.073, 9.244], [0.452, 7.225, 8.946], [2.094, 3.304, 0.4], [3.634, 0.923, 1.246], [9.428, 2.112, 7.216], [4.102, 9.418, 10.88], [10.274, 8.593, 10.874], [1.228, 1.807, 3.321], [3.458, 7.888, 8.685], [9.178, 8.955, 2.624], [1.212, 0.278, 0.09], [9.465, 0.796, 4.237], [4.88, 2.955, 10.092], [8.633, 6.022, 9.673], [1.621, 6.739, 6.635], [8.311, 5.331, 6.559], [5.041, 3.286, 1.897], [5.853, 8.826, 7.887], [7.672, 4.375, 3.212], [7.718, 10.822, 6.026], [4.251, 2.801, 7.441], [5.628, 7.222, 0.015], [9.175, 8.444, 7.498], [7.684, 2.396, 0.542], [4.056, 2.137, 4.245]], "N": [[7.424, 3.594, 8.711], [0.143, 5.381, 10.832], [2.16, 0.571, 6.048], [2.612, 6.258, 5.835], [5.623, 5.635, 8.332], [10.797, 4.584, 8.067], [1.581, 9.284, 4.456], [1.914, 3.352, 5.881]], "Si": [[9.872, 3.935, 6.718], [9.599, 10.693, 2.856], [4.845, 1.542, 8.745], [4.851, 1.46, 2.656], [0.973, 5.691, 8.007], [7.498, 6.634, 0.107], [2.787, 6.606, 2.114], [3.921, 2.733, 0.507], [7.916, 4.028, 5.09], [1.239, 3.443, 2.166], [7.251, 6.085, 2.506], [7.58, 2.222, 7.56], [6.866, 3.004, 2.133], [2.559, 4.723, 5.004], [1.074, 2.078, 10.472], [3.809, 7.581, 10.536], [4.979, 7.231, 7.752], [1.735, 8.087, 7.949], [4.465, 9.51, 8.885], [4.359, 6.51, 5.515], [1.533, 10.209, 5.772], [8.975, 7.098, 6.108], [2.077, 0.306, 7.885], [9.409, 0.408, 6.115], [1.866, 0.479, 1.917], [10.529, 2.274, 3.763], [4.112, 3.897, 3.329], [5.741, 9.076, 0.448], [10.396, 1.656, 8.73], [7.442, 9.605, 7.396], [5.017, 3.001, 5.702], [1.911, 9.124, 2.857], [8.937, 7.372, 3.602], [2.306, 3.117, 7.652], [4.431, 4.283, 8.693], [8.688, 8.679, 0.785], [9.602, 4.712, 3.226], [10.629, 10.581, 10.92], [0.543, 7.124, 10.771], [9.607, 2.334, 0.75], [10.164, 4.615, 9.784], [2.341, 1.882, 4.875], [1.855, 4.908, 10.651], [6.786, 2.661, 10.068], [7.41, 5.265, 8.309], [3.154, 10.997, 10.881], [10.37, 10.034, 7.644], [9.768, 7.619, 9.147], [7.825, 10.791, 9.398], [7.432, 0.898, 4.682], [5.227, 7.281, 1.993], [7.673, 0.516, 1.194]]}}, "run_times": ["melt and quenches on learned NEPs in LAMMPS, and an anneal on PET-MAD-S 1.6, 6 runs (100 atoms): 2,176 to 3,932 s each on 4 vCPUs (AMD EPYC, Intel Xeon).", "r²SCAN+rVV10 relaxation in VASP, 6 runs (100 atoms): 337 to 972 s each on 16 vCPUs (AMD EPYC).", "r²SCAN response to a field in VASP, 4 runs (100 atoms): 668 to 1,720 s each on 16 vCPUs (AMD EPYC, Intel Xeon).", "r²SCAN response to a field in VASP (again, by damped steps, as the Born charges had missed their sum rule) (100 atoms): 4,449 s on 16 vCPUs (AMD EPYC).", "r²SCAN+rVV10 force constants in VASP, 4 runs (100 atoms): 529 to 720 s each on 16 vCPUs (AMD EPYC).", "r²SCAN+rVV10 elastic constants in VASP, 6 runs (100 atoms): 598 to 1,206 s each on 16 vCPUs (AMD EPYC, Intel Xeon).", "HSE06 levels in VASP, 4 runs (100 atoms): 91 to 117 s each on 16 vCPUs (AMD EPYC).", "r²SCAN optical spectrum in VASP, 4 runs (100 atoms): 465 to 512 s each on 16 vCPUs (AMD EPYC)."]}